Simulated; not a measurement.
{"formula": "Ni3GaB", "space_group": "P6_3/mmc", "property": "orbital make-up of the electronic states", "method": {"name": "r²SCAN, with Löwdin's projections of the states", "program": "our DFT code", "known_error": "In our tests on 61 crystals, our DFT code and VASP agreed within 0.05 eV on a centre and 1 point on a share nine times in ten, but another choice of orbitals often changes a share by 10 to 60% of itself, and typically moves a centre by 0.1 eV, or by 0.3 for an early metal's d and 0.7 for a metal's p."}, "notes": ["Our DFT code projects the states on free atoms' orbitals, made orthogonal by Löwdin's method, and our own script averages over energy, so counts and shares are approximate.", "A shell's centre is the mean energy of the middle 80% of its filled states, over all its element's atoms, and its marks are the means around their 10% and 90% points. Its count includes its share of the bonds, so a formally empty shell has one too.", "Energies are from the Fermi level, and states are counted down to −12 eV, or −17 for Ga 4s, Ga 4p and B 2p. A shell may have gaps between its marks, so its centre is a mean and needn't be a level. Weight in a distant band can pull a mark far out, and the centre too.", "Densities of states are of both spins, and are converged to about 5%, except beside narrow peaks and in dips. Those at the Fermi level are averaged over about 0.1 eV, so beside a steep edge they take in its tail.", "The rest of the states lies in shells that aren't named, such as most elements' outer s, or in no orbital, as between the atoms. Most metals' empty p shells aren't projected on, so their neighbours' counts and shares take in part of that weight."], "structure": {"cell": {"a": 5.487, "c": 3.974}, "sites": [["Ni", "6h", 0.8185, 0.637, 0.25], ["Ga", "2c", "1/3", "2/3", 0.25], ["B", "2a", 0, 0, 0]], "relaxed_in": "r²SCAN", "starting_structure": "a calculated one from the Alexandria database"}, "values": {"filled_shells": {"Ni 3d": {"electrons_per_atom": 8.8, "centre_eV": -2.08, "lower_mark_eV": -4.1, "upper_mark_eV": -0.7}, "Ga 4s": {"electrons_per_atom": 1.3, "centre_eV": -7.3, "lower_mark_eV": -9.2, "upper_mark_eV": -3.8}, "Ga 4p": {"electrons_per_atom": 2.5, "centre_eV": -3.77, "lower_mark_eV": -7.4, "upper_mark_eV": -1.1}, "B 2p": {"electrons_per_atom": 2.7, "centre_eV": -5.2, "lower_mark_eV": -9.3, "upper_mark_eV": -1.4}}, "states_at_the_fermi_level_per_eV_per_atom": 0.49, "mean_states_per_eV_per_atom_in_ranges_from_the_fermi_level": {"−1.5 to 0 eV": 1.4, "−0.3 to 0 eV": 0.67, "0 to 0.3 eV": 0.35, "0 to 1.5 eV": 0.27}, "shares_at_the_fermi_level_percent": {"Ni 3d": 72, "Ga 4p": 10, "B 2p": 9, "Ga 4s": 2, "the rest": 7}, "states_at_the_fermi_level_per_eV_per_atom_of_its_element": {"Ni 3d": 0.6, "Ga 4s": 0.048, "Ga 4p": 0.24, "B 2p": 0.23}}, "ground_state": {"method": "r²SCAN", "program": "our DFT code", "energy_above_hull_meV_per_atom": 82, "magnetic_order": "none"}, "notes_on_the_results": {"notes": ["Within 1.5 eV of the Fermi level the density of states, per eV and atom and averaged over about 0.1 eV, is highest (2.68) at −0.95 eV. It stays above half of that from −2.23 to −0.78 eV, which reaches beyond those 1.5 eV. Within 1.5 eV of the Fermi level it is lowest (0.14) at +1.45 eV."]}, "run_times": {"this_property": ["Our DFT code, r²SCAN single point with density of states (10 atoms, 576 k-points, 3,332-point k-mesh for the density of states): 14 s on 16 vCPUs (AMD EPYC)."]}}